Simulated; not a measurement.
{"formula": "BaIrZn3", "space_group": "P4/nmm", "property": "Mössbauer parameters", "of": {"nucleus": "193Ir"}, "method": {"name": "r²SCAN", "program": "our DFT code", "known_error": "In our tests its isomer shifts missed 7 measured ones by 0.12 mm/s on average, of a range of 2.5, but none was in an alloy."}, "notes": ["The parameters are for atoms at rest. They are calculated with harder PAW data than usual. Velocities are for the γ ray of 73 keV. The splitting has the sign of eQVzz, for the ground level's tabulated quadrupole moment Q of +751 mb (Stone, IAEA, INDC(NDS)-0833, 2021).", "The isomer shift is against Ir metal, from the density at the nucleus by a straight line that is fitted to the measured shifts of 7 sites. So few sites make the known error itself unsure, and five of them are complex ions, which we calculated in salts of our own choice. We have compared this nucleus's splitting with measurement in only one oxide, where they agreed.", "Spin–orbit coupling is left out, which can move the gradients at and beside Ir. In our tests it moved some heavy elements' by next to nothing, and Bi's in Bi₂Se₃ by over half.", "In our repeats, our DFT code's and VASP's largest splittings of this nucleus differed by over a quarter in 8 of 34 crystals."], "caution": "The crystal's structure or ground state is in some doubt; see the notes after the results.", "structure": {"origin_choice": 2, "cell": {"a": 6.885, "c": 4.869}, "sites": [["Ba", "2a", 0.75, 0.25, 0], ["Ir", "2c", 0.25, 0.25, 0.4856], ["Zn", "2c", 0.25, 0.25, 0.9858], ["Zn", "4e", 0, 0, 0.5]], "relaxed_in": "r²SCAN", "starting_structure": "a calculated one from the Open Quantum Materials Database"}, "values": {"sites": {"Ir": {"isomer_shift_mm_per_s": 0.46}}}, "ground_state": {"method": "r²SCAN", "program": "our DFT code", "energy_above_hull_meV_per_atom": 0, "magnetic_order": "none"}, "notes_on_the_results": {"notes": ["At Ir the calculation gives a quadrupole splitting of 0.00 mm/s, from Vzz = +0.032 along c (towards a neighbouring Zn) and η = 0 (a coarser mesh of k-points changes it by 0.02 mm/s), with Vzz in 10²¹ V/m². The mesh changes the quadrupole splitting by more than its size, so it isn't given as a value.", "By Löwdin's projections, Ir's d orbitals hold 8.58 electrons, and dxy + dx²−y² − (dxz + dyz)/2 − dz² is 0.00, with z along the axis of Vzz. These counts move charge from anions to cations, so they compare only between sites with like neighbours, and to about 0.03 electron. A positive imbalance makes Vzz more positive, but uneven p orbitals, which aren't counted, often outweigh it.", "The remaining notes are on the crystal's structure and ground state.", "The crystal's relaxation moved far from the starting structure."]}, "run_times": {"this_property": ["Our DFT code, r²SCAN single point with electric field gradients (10 atoms, 1,764 k-points, 800 eV cutoff): 49 s on 16 vCPUs (AMD EPYC).", "Our DFT code, r²SCAN single point with electric field gradients (10 atoms, 800 k-points, 800 eV cutoff): 3.2 min on 4 vCPUs (Intel Xeon).", "Our DFT code, r²SCAN single point (10 atoms, 350 k-points): 51 s on 4 vCPUs (Intel Xeon).", "Together these used 29 vCPU-minutes."]}}